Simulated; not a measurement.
{"property": "capture of carriers at a defect's level", "host": "wurtzite GaN", "formula": "GaN", "space_group": "P6_3mc", "defect": "Sc on a site of Ga next to an interstitial Ga", "symbol": "Sc_Ga–Ga_i", "level": "(+3/+2)", "series": ["Capture at the levels of Sc_Ga–Ga_i in wurtzite GaN", "Capture at the (+3/+2) level of Sc_Ga in wurtzite GaN, alone and with a neighbouring defect", "Capture at the (+3/+2) level of Ga_i in wurtzite GaN, alone and with a neighbouring defect"], "method": "Every value is calculated by DFT, and not measured, in our plane-wave PAW DFT code. Each is under its method's name: the screened hybrid HSE06; DD-r²SCAN, which is r²SCAN with a share of 1/ε∞ = 0.184 of unscreened exact exchange; the middle-range hybrid HISS; or plain r²SCAN, whose gap is too narrow. The cell has 156 sites, on r²SCAN's lattice, with one mean-value k-point and smooth cutoffs centred on 480 eV (HSE06 and HISS) and 510 eV (DD-r²SCAN and r²SCAN). Each charge's start came from a search of many sites, shapes and spins in r²SCAN and HSE06, on an earlier build. HSE06 relaxed those starts. To find two states that a downhill path joins, one charge's structure is then given the other charge and relaxed. Each method relaxed both states at those spins, and followed each along the line through the minima, with closed shells kept unpolarised. Lower electronic states were searched for at both minima's structures, and not at the other points. The points take a looser SCF tolerance than the default, which moved a test's energy by under 0.2 meV. Where the carrier leaves its orbital on the defect, the difference of the two curves is extended as a straight line. Levels have Kumagai and Oba's correction (Phys. Rev. B 89, 195205), and count from that method's own band edges. The ions beyond the cell are added, as a second vibration that a point charge displaces, to the relaxation energies, Huang–Rhys factors, light, barriers and cross-sections. Cross-sections follow Alkauskas, Yan and Van de Walle (Phys. Rev. B 90, 075202), on each method's anharmonic curves. All take HSE06's electron–phonon coupling with the bands within 26 meV of the edge, uncorrected for the cell's charge, and a point charge's Sommerfeld factor at HSE06's harmonic mean mass. That analysis is by our own code. There is no spin–orbit coupling, dispersion term, vibrational entropy or narrowing of the gap by vibrations.", "lab_check": {"result": "This kind missed most of the marks that were set before it was compared with measurements. Only its levels passed. The figures are HSE06's, mostly for Si, Ge and GaN, and no gate oxide or silicon nitride was checked.", "levels": "Passed in HSE06 and DD-r²SCAN, and missed in the other two. 55 of 57 were found, and missed by 0.13 eV on average (10% of the gap), and by up to 0.67. DD-r²SCAN's missed by 0.13, HISS's by 0.18 and r²SCAN's by 0.28. Differences within a host missed by 0.14 eV, which is 90% of their mean size, though those over 0.2 eV had the right sign in 93% of pairs. The only three in oxides (Ga₂O₃ and ZnO) were all about 0.4 eV too shallow (34 to 71% of their depth). HSE06's gaps of GaN and AlN are 8% too narrow, and the other hybrids' 5 to 16% too wide. Oxides' gaps may be further off.", "relaxation_energies": "Missed. 20 were too large by 0.17 eV on average (53% of the measured mean), as an offset and not a factor, and the other hybrids' were larger still. In GaN about 0.07 eV of that comes from how the measured ones are defined. Changes within a host were good to 28%, and those over 0.1 eV had the right sign in 96% of pairs. Ten phonon energies were 37% too low, largely as they leave out the ions beyond the cell.", "light": "Missed. All 16 energies were too low, by 0.45 eV on average (17%; DD-r²SCAN's missed by 12% and HISS's by 11%) and by up to 1.3 in ZnO, though changes over 0.2 eV within a host all had the right sign. Ten widths in GaN were within 11% on average, but their order was unreliable.", "cross_sections": "Missed badly. 30 of 44 got a value. The 16 that release under three times their relaxation energy were off by a median factor of 10, and by up to 10⁵. The other 14 were off by a median factor of about 6,000, and by up to 10¹⁰ or more, nearly all too low, as were all 7 at attractive centres.", "barriers": "Missed. The cross-sections' own had a value for only 11, which missed by 0.02 eV on average, or as much as their size. Of the 16 classical barriers on the curves, 8 were under 0.1 eV, and the rest were 0.12 to 2.3 eV. So a high barrier or a small cross-section here doesn't show that the real capture is slow."}, "known_error": "A random sample, of 69 levels of 25 defects, was repeated in HSE06 in a cell about twice as large, at one k-point. In gaps over 2 eV the levels moved by 0.3% of the gap on average, the relaxation energies by 1.5% of their mean and the barriers by 5% of theirs. In narrower gaps those were 1.3%, 7% and 27%, the last mostly in a few cases. Cross-sections typically moved under twofold, but at worst by over 10⁵ (in Ge). By the later, fuller set of those repeats, about one in nine distances between the minima, and one in seven Huang–Rhys factors, moved by 10% or more. Searching 26 crossings in all coordinates changed their barriers by about 20% of their mean, and lowered 5 by over 0.1 eV. In a small cell, VASP's HSE06 repeated 172 sums of the two relaxation energies to 0.3% of their mean in the wider gaps, and to 0.5% in the narrower. In one more it ended in another electronic state, and was 55% higher. A barrier that rests on an extended curve is rough. Searching 61 defects again, with three times the random moves, found a lower state at 7 of their 183 stable charges (4%).", "definitions": "Q is the mass-weighted distance along the straight line from the higher charge's minimum (x = 0) to the lower's (x = 1). A charge's relaxation energy is its energy at the other's structure above its own minimum. Its phonon energy is from the cell's curvature along Q about that minimum, and its Huang–Rhys factor counts the phonons in its relaxation. A barrier on the curves is the least classical energy at which the two states meet, with the carrier at its band's edge. Tunnelling or a crossing off the line can make a real activation energy far lower, and a repulsive centre's field adds to it. Marcus's is (released − λ)²/4λ, for the mean relaxation energy λ, where the two are within twofold. A capture is inverted if it releases more than the final charge's relaxation energy. Light's energies are vertical ones, between the level and that band's edge. They're given where they lie in the gap and both charges keep the carrier on the defect, and don't show that it glows. A width is at half height, for a Gaussian. It takes one vibration along the line for all those in the cell, and so is narrower than they would give wherever soft and stiff ones both take part. A cross-section is for direct capture by many phonons alone, into one final structure, and is the coefficient over √(3kT/m), with the density-of-states mass. It leaves out capture through excited or hydrogen-like states, other vibrations, Auger capture and light, so a real one can be far larger. The carrier is taken to be in its band, though many oxides trap holes by themselves. A host's atom between the sites, with an empty site beside it, has sometimes just swung aside by about 1 Å, with its bonds whole. A small v is a vacancy.", "notes_with_values_in_HSE06_unless_they_name_another_method": ["Some of these results are doubtful; see the notes after them."], "band_gap_eV": {"HSE06": 3.21, "DD-r²SCAN": 3.69, "HISS": 4.06, "r²SCAN": 2.36}, "level_above_valence_band_eV": {"HSE06": 2.65, "DD-r²SCAN": 2.82, "HISS": 3.02, "r²SCAN": 2.02}, "distance_between_the_minima_u½Å": {"HSE06": 2.15, "DD-r²SCAN": 2.07, "HISS": 1.88, "r²SCAN": 2.57}, "longest_move_of_an_atom_Å": {"HSE06": 0.19, "DD-r²SCAN": 0.17, "HISS": 0.14, "r²SCAN": 0.25}, "part_of_each_relaxation_energy_from_ions_beyond_the_cell_eV": 0.14, "states": [{"charge": 3, "net_spin_μB": 0, "structure_in_HSE06": "One Sc lies between the sites, with 6 N at 1.94 to 2.60 Å and 5 Ga at 2.49 to 2.61 Å. Of the host's other atoms, these have drawn together: N–Ga from 3.23 to 2.18 Å and Ga–Ga from 3.18 to 2.61 Å. Of the host's other atoms, these have drawn apart: Ga–N from 1.95 to 3.02 Å.", "relaxation_energy_eV": {"HSE06": 0.93, "DD-r²SCAN": 0.97, "HISS": 0.95, "r²SCAN": 0.92}, "phonon_energy_meV": {"HSE06": 38, "DD-r²SCAN": 41, "HISS": 44, "r²SCAN": 32}, "Huang_Rhys_factor": {"HSE06": 22.0, "DD-r²SCAN": 22.0, "HISS": 20.0, "r²SCAN": 25.0}}, {"charge": 2, "net_spin_μB": 1, "structure_in_HSE06": "One Sc lies between the sites, with 6 N at 1.99 to 2.63 Å and 5 Ga at 2.37 to 2.62 Å. Of the host's other atoms, these have drawn apart: Ga–N from 1.95 to 2.98 Å.", "relaxation_is_a_rough_one_from_an_extended_curve_in": "HSE06, DD-r²SCAN and r²SCAN", "relaxation_energy_eV": {"HSE06": 0.83, "DD-r²SCAN": 0.82, "HISS": 0.85, "r²SCAN": 0.67}, "phonon_energy_meV": {"HSE06": 36, "DD-r²SCAN": 39, "HISS": 43, "r²SCAN": 29}, "Huang_Rhys_factor": {"HSE06": 20.0, "DD-r²SCAN": 19.0, "HISS": 18.0, "r²SCAN": 20.0}}], "electron_capture": {"reaction": "Sc_Ga–Ga_i(+3) + e⁻ → Sc_Ga–Ga_i(+2)", "centre": "attractive", "energy_released_eV": {"HSE06": 0.56, "DD-r²SCAN": 0.87, "HISS": 1.04, "r²SCAN": 0.35}, "barrier_rests_on_an_extended_curve_in": "HSE06, DD-r²SCAN, HISS and r²SCAN", "barrier_on_the_curves_eV": {"HSE06": 0.02, "DD-r²SCAN": 0.0, "HISS": 0.01, "r²SCAN": 0.05}, "Marcus's_barrier_eV": {"HSE06": 0.03, "DD-r²SCAN": 0.0, "HISS": 0.01, "r²SCAN": 0.06}, "emitted_light_eV": {"HISS": 0.19}, "absorbed_light_that_frees_the_carrier_eV": {"HSE06": 1.49, "DD-r²SCAN": 1.84, "HISS": 1.99, "r²SCAN": 1.26}, "doubts_on_the_cross_section": "A value over 2.1e-13 cm² passes what s-wave scattering allows at 300 K, so it only shows that the capture is very fast.", "direct_multiphonon_cross_section_at_300_K_cm²": {"HSE06": 1.3e-12, "DD-r²SCAN": 3.1e-12, "HISS": 2e-12, "r²SCAN": 9.1e-13}, "its_range_among_the_hybrids_in_decades": 0.4, "in_HSE06": {"coupling_eV_per_u½Å": 0.17, "coupling_taken_at": "Sc_Ga–Ga_i(+2)", "Sommerfeld_factor_at_300_K": 22.0, "coefficient_at_300_K_cm³_per_s": 3.4e-05, "cross_section_cm²": {"150 K": 2.5e-12, "450 K": 8.6e-13}, "its_activation_energy_near_300_K_eV": -0.03}}, "hole_capture": {"reaction": "Sc_Ga–Ga_i(+2) + h⁺ → Sc_Ga–Ga_i(+3)", "centre": "repulsive", "energy_released_eV": {"HSE06": 2.65, "DD-r²SCAN": 2.82, "HISS": 3.02, "r²SCAN": 2.02}, "Marcus's_barrier_eV": {"HSE06": 0.89, "DD-r²SCAN": 1.03, "HISS": 1.25, "r²SCAN": 0.47}, "emitted_light_eV": {"HSE06": 1.72, "DD-r²SCAN": 1.85, "HISS": 2.07, "r²SCAN": 1.1}, "its_width_at_0_K_eV": {"HSE06": 0.49, "DD-r²SCAN": 0.51, "HISS": 0.52, "r²SCAN": 0.46}, "absorbed_light_that_frees_the_carrier_eV": {"HISS": 3.87}, "doubts_on_the_cross_section": "A point charge overstates the repulsion of so heavy or weakly screened a carrier.", "direct_multiphonon_cross_section_at_300_K_cm²": {"HSE06": "under 1e-24", "DD-r²SCAN": "under 1e-24", "HISS": "under 1e-24", "r²SCAN": 5.7e-24}, "in_HSE06": {"coupling_eV_per_u½Å": 0.012, "coupling_taken_at": "Sc_Ga–Ga_i(+2)", "Sommerfeld_factor_at_300_K": 7.2e-05}}, "agreement_between_methods": {"the_level_lies": {"in the gap's upper half": "HSE06, DD-r²SCAN, HISS and r²SCAN"}, "the_lower_barrier_on_the_curves_is": {"the electron's": "HSE06, DD-r²SCAN, HISS and r²SCAN"}, "the_electron's_capture_is": {"not inverted": "HSE06 and r²SCAN", "inverted": "DD-r²SCAN and HISS"}, "the_hole's_capture_is": {"inverted": "HSE06, DD-r²SCAN, HISS and r²SCAN"}, "range_of_λ_among_the_hybrids_as_percent_of_its_mean": 3}, "atoms_in_HSE06": {"orbital_that_takes_the_carrier": "By Löwdin's projections at x = 0.5 and one k-point, which can make like atoms differ, it has 49% on Sc1 (mostly d), 12% on Ga3 (mostly p), 6% on N5 (mostly p) and 6% on N4 (mostly p), and 4% on the half of the atoms that is furthest from the defect.", "bonds_and_near_distances_that_change_most_Å_from_+3_to_+2": ["N6–Ga3 2.177 → 2.400", "Ga3–Sc1 2.557 → 2.366", "Ga3–Ga4 2.709 → 2.826", "Ga3–Ga5 2.708 → 2.824", "Ga3–N4 1.952 → 2.052", "Ga3–N5 1.952 → 2.050"], "columns": "atom | place at x = 0, in Å from the defect's middle | move to x = 1, in Å | moments at x = 0 and 1, in μB | Bader charges likewise", "nearest_atoms": ["Sc1 | 0.00 0.00 0.00 | -0.08 0.04 -0.06 | 0.00 0.40 | 1.81 1.60", "N1 | -1.35 0.78 1.16 | 0.01 -0.01 0.13 | 0.00 0.03 | -1.66 -1.69", "N2 | 1.75 0.78 0.94 | 0.02 0.02 0.01 | 0.00 0.01 | -1.70 -1.71", "N3 | 0.19 -1.91 0.94 | -0.01 -0.02 0.01 | 0.00 0.01 | -1.70 -1.71", "N4 | 0.25 1.65 -1.59 | 0.07 0.05 -0.05 | 0.00 0.07 | -1.71 -1.70", "N5 | -1.31 -1.04 -1.59 | -0.01 -0.09 -0.05 | 0.00 0.07 | -1.71 -1.70", "Ga1 | 2.05 0.85 -1.12 | -0.01 0.02 0.03 | 0.00 0.02 | 1.63 1.63", "Ga2 | 0.28 -2.20 -1.12 | -0.02 0.00 0.03 | 0.00 0.02 | 1.63 1.63", "Ga3 | -1.52 0.88 -1.85 | -0.05 0.03 0.18 | 0.00 0.19 | 1.62 1.35", "Ga4 | 0.32 1.75 -3.64 | -0.02 -0.01 0.02 | 0.00 0.01 | 1.68 1.69", "Ga5 | -1.36 -1.15 -3.64 | 0.00 0.02 0.02 | 0.00 0.01 | 1.68 1.69", "N6 | -1.39 0.80 -4.03 | 0.00 0.00 -0.04 | 0.00 0.00 | -1.72 -1.72"]}, "curves_in_HSE06": {"columns": "x | Q in u½Å | the cell's energy in eV above its own minimum, of Sc_Ga–Ga_i(+3) | of Sc_Ga–Ga_i(+2). Brackets mark a point that the curve leaves out, as one charge's electrons are changing their state there or before it, and a dash one that wasn't obtained.", "points": ["-1.73 | -3.72 | 2.621 | (2.962)", "-1.29 | -2.77 | 1.412 | (1.759)", "-0.85 | -1.84 | 0.607 | (0.956)", "-0.42 | -0.90 | 0.143 | (0.491)", "0.00 | 0.00 | 0.000 | (0.336)", "0.25 | 0.54 | 0.050 | (0.331)", "0.50 | 1.08 | 0.199 | 0.169", "0.75 | 1.62 | 0.445 | 0.044", "1.00 | 2.15 | 0.786 | 0.000", "1.45 | 3.12 | 1.632 | 0.154", "1.88 | 4.05 | 2.716 | 0.611", "2.32 | 5.00 | 4.083 | 1.406", "2.78 | 5.99 | 5.784 | 2.602"]}, "host_crystal": {"primitive_cell_Å": ["3.1839 0.0000 0.0000", "-1.5920 2.7574 0.0000", "0.0000 0.0000 5.1846"], "supercell_matrix": [[3, -1, 1], [-2, -3, 2], [1, -2, -2]], "nearest_image_Å": 12.6, "means_over_directions_in_r²SCAN": {"optical_permittivity": 5.43, "static_permittivity": 9.95, "mean_longitudinal_optical_phonon_meV": 91}, "masses_of_one_band_and_valley_in_HSE06": {"electron": {"density_of_states": 0.2, "harmonic_mean": 0.2}, "hole": {"density_of_states": 1.4, "harmonic_mean": 0.51}}}, "notes_on_the_results": {"notes_with_values_in_HSE06_unless_they_name_another_method": ["In Sc_Ga–Ga_i(+3), Sc has left its site.", "In Sc_Ga–Ga_i(+2), Sc has left its site.", "Sc_Ga–Ga_i(+2) is never the lowest charge if another defect of the same atoms counts at +3 and +1 (a negative U), by at least 0.13 eV: +3 and +1 are equal at 2.52 eV from the valence band's edge.", "When the lowest Sc_Ga–Ga_i(+3) was given an electron, a carrier stayed spread over the cell as it relaxed."]}, "run_times": ["HSE06 relaxation and search for lower electronic states in our DFT code, 4 runs (157 atoms): 20 to 30 s each on one H100.", "HSE06 in our DFT code: both charges' relaxations, the points of both curves, and the searches for lower electronic states (157 atoms): 223 s on one H100.", "HSE06 relaxation of the perfect supercell, and band edges in the primitive cell, in our DFT code (156 atoms): 19 s on one H200.", "HSE06 electron–phonon couplings with the band edges in our DFT code (157 atoms): 91 s on one H100.", "DD-r²SCAN in our DFT code: both charges' relaxations, the points of both curves, and the searches for lower electronic states (157 atoms): 218 s on one H100.", "DD-r²SCAN relaxation of the perfect supercell, and band edges in the primitive cell, in our DFT code (156 atoms): 17 s on one H200.", "HISS in our DFT code: both charges' relaxations, the points of both curves, and the searches for lower electronic states (157 atoms): 267 s on one H100.", "HISS relaxation of the perfect supercell, and band edges in the primitive cell, in our DFT code (156 atoms): 28 s on one H200.", "r²SCAN in our DFT code: both charges' relaxations, the points of both curves, and the searches for lower electronic states (157 atoms): 902 s on 32 vCPUs (AMD EPYC 9755).", "r²SCAN relaxation of the perfect supercell, and band edges in the primitive cell, in our DFT code (156 atoms): 12 s on one H200."]}